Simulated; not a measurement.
{"formula": "Zn2GeF8", "space_group": "C2/m", "property": "infrared spectrum", "method": {"name": "r²SCAN, from the harmonic vibrations at Γ and the Born charges", "program": "dft", "known_error": "In our tests of r²SCAN on 200 measured infrared and Raman lines of 41 crystals, half of the frequencies were within 1.6% and nine in ten within 7%, soft ones worst, but no intensity was compared with a measurement."}, "notes": ["By symmetry, the optical modes are 9Ag + 6Bg, seen in Raman spectra alone; and 6Au + 9Bu, seen in infrared spectra alone.", "Only a few kinds of bond are examined in naming a mode's motion, so it may also stretch others.", "The lines are at their harmonic, transverse frequencies. Stability away from Γ wasn't calculated. Intensities are areas, averaged over directions and for a mole of the formula as it's written. A relative one has the largest as 100, and is null where symmetry forbids the line. Brackets give the direction of the field that is absorbed. Only the main shares of the kinetic energy are given.", "The remaining notes are on the crystal's structure and ground state.", "The gap of a halide in r²SCAN is typically 25 to 35% too narrow, by our tests."], "structure": {"cell": {"a": 8.918, "b": 6.625, "c": 4.235, "beta": 90.51}, "sites": [["Zn", "4i", 0.3775, 0, 0.7498], ["Ge", "2a", 0, 0, 0], ["F", "4i", 0.1582, 0, 0.737], ["F", "4i", 0.3986, 0, 0.2568], ["F", "8j", 0.0961, 0.1926, 0.223]], "relaxed_in": "r²SCAN", "starting_structure": "a calculated one from the Alexandria database"}, "values": {"infrared_active_lines": 15, "strongest_line_cm-1": 593, "its_intensity_km_per_mol": 485, "total_intensity_km_per_mol": 2707, "highest_polar_longitudinal_frequency_cm-1": 677, "lines": [{"frequency_cm-1": 70, "symmetry": "Bu (⊥ b)", "relative_intensity": 24, "raman_active": false, "kinetic_energy": "Zn 56%, F 27%, Ge 17%"}, {"frequency_cm-1": 80, "symmetry": "Bg", "relative_intensity": null, "raman_active": true, "kinetic_energy": "F 94%"}, {"frequency_cm-1": 117, "symmetry": "Ag", "relative_intensity": null, "raman_active": true, "kinetic_energy": "F 66%, Zn 34%"}, {"frequency_cm-1": 124, "symmetry": "Ag", "relative_intensity": null, "raman_active": true, "kinetic_energy": "Zn 85%, F 15%"}, {"frequency_cm-1": 130, "symmetry": "Bg", "relative_intensity": null, "raman_active": true, "kinetic_energy": "Zn 67%, F 33%"}, {"frequency_cm-1": 174, "symmetry": "Bu (⊥ b)", "relative_intensity": 22, "raman_active": false, "kinetic_energy": "F 52%, Zn 34%"}, {"frequency_cm-1": 181, "symmetry": "Au (∥ b)", "relative_intensity": 32, "raman_active": false, "kinetic_energy": "F 61%, Zn 35%"}, {"frequency_cm-1": 187, "symmetry": "Au (∥ b)", "relative_intensity": 28, "raman_active": false, "kinetic_energy": "F 87%"}, {"frequency_cm-1": 196, "symmetry": "Bg", "relative_intensity": null, "raman_active": true, "kinetic_energy": "F 99%"}, {"frequency_cm-1": 233, "symmetry": "Bu (⊥ b)", "relative_intensity": 71, "raman_active": false, "kinetic_energy": "F 89%"}, {"frequency_cm-1": 235, "symmetry": "Ag", "relative_intensity": null, "raman_active": true, "kinetic_energy": "Zn 60%, F 40%"}, {"frequency_cm-1": 239, "symmetry": "Au (∥ b)", "relative_intensity": 24, "raman_active": false, "kinetic_energy": "F 93%"}, {"frequency_cm-1": 260, "symmetry": "Bg", "relative_intensity": null, "raman_active": true, "kinetic_energy": "F 77%, Zn 23%"}, {"frequency_cm-1": 307, "symmetry": "Ag", "relative_intensity": null, "raman_active": true, "kinetic_energy": "F 93%"}, {"frequency_cm-1": 310, "symmetry": "Bu (⊥ b)", "relative_intensity": 29, "raman_active": false, "kinetic_energy": "F 69%, Ge 31%"}, {"frequency_cm-1": 311, "symmetry": "Bg", "relative_intensity": null, "raman_active": true, "kinetic_energy": "F 97%"}, {"frequency_cm-1": 313, "symmetry": "Bu (⊥ b)", "relative_intensity": 20, "raman_active": false, "kinetic_energy": "F 87%"}, {"frequency_cm-1": 314, "symmetry": "Au (∥ b)", "relative_intensity": 2, "raman_active": false, "kinetic_energy": "F 52%, Ge 29%, Zn 19%"}, {"frequency_cm-1": 328, "symmetry": "Ag", "relative_intensity": null, "raman_active": true, "kinetic_energy": "F 99%"}, {"frequency_cm-1": 337, "symmetry": "Au (∥ b)", "relative_intensity": 13, "raman_active": false, "kinetic_energy": "F 89%"}, {"frequency_cm-1": 360, "symmetry": "Bu (⊥ b)", "relative_intensity": 43, "raman_active": false, "kinetic_energy": "F 65%, Ge 30%"}, {"frequency_cm-1": 385, "symmetry": "Ag", "relative_intensity": null, "raman_active": true, "kinetic_energy": "F 95%"}, {"frequency_cm-1": 405, "symmetry": "Ag", "relative_intensity": null, "raman_active": true, "kinetic_energy": "F 94%"}, {"frequency_cm-1": 407, "symmetry": "Bu (⊥ b)", "relative_intensity": 17, "raman_active": false, "kinetic_energy": "F 67%, Zn 21%"}, {"frequency_cm-1": 476, "symmetry": "Ag", "relative_intensity": null, "raman_active": true, "kinetic_energy": "F 98%", "motion": "stretches Ge–F"}, {"frequency_cm-1": 479, "symmetry": "Bg", "relative_intensity": null, "raman_active": true, "kinetic_energy": "F 100%", "motion": "stretches Ge–F"}, {"frequency_cm-1": 592, "symmetry": "Bu (⊥ b)", "relative_intensity": 67, "raman_active": false, "kinetic_energy": "F 78%, Ge 22%", "motion": "stretches Ge–F"}, {"frequency_cm-1": 593, "symmetry": "Au (∥ b)", "relative_intensity": 100, "raman_active": false, "kinetic_energy": "F 74%, Ge 26%", "motion": "stretches Ge–F"}, {"frequency_cm-1": 606, "symmetry": "Bu (⊥ b)", "relative_intensity": 65, "raman_active": false, "kinetic_energy": "F 82%, Ge 18%", "motion": "stretches Ge–F"}, {"frequency_cm-1": 651, "symmetry": "Ag", "relative_intensity": null, "raman_active": true, "kinetic_energy": "F 99%", "motion": "stretches Ge–F"}]}, "ground_state": {"method": "r²SCAN", "program": "dft", "energy_above_hull_meV_per_atom": 64, "magnetic_order": "none"}, "notes_on_the_results": {"notes": ["The Born charges, as means over directions and each element's atoms, are 2.35 for Zn, 3.78 for Ge and −1.06 for F. A line's dipole needn't follow from the mean Born charges, since their principal values run from −1.76 to −0.66 for F."]}, "run_times": {"this_property": ["r²SCAN DFPT Γ-point phonons, permittivity and Born charges with their ground state (11 atoms, 80 k-points, further k-points of its own for the field's response): 34 s on 16 vCPUs (Intel Xeon)."]}}